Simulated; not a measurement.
{"formula": "CaYCuSe2S", "space_group": "Cmcm", "property": "Seebeck coefficient against doping and temperature", "of": {"carriers": "holes"}, "method": {"name": "Boltzmann equation at a constant relaxation time, on r²SCAN's bands with spin–orbit coupling", "program": "The DFT code and BoltzTraP2 26.3.1", "known_error": "In our only tests with gaps over 1 eV in r²SCAN, on three oxides and TiCoSb, whose gaps reach 2.2 eV, it fell short of all 14 measured coefficients, typically by a third. Our checks add no k-points between the lines that a note describes, so a value can occasionally be off by several times what they show, above all where many bands cross near an edge, as in a supercell."}, "notes": ["Each mass is that of one parabolic band with as many holes and the same conductivity or Seebeck coefficient.", "The values without an axis are for grains of all orientations side by side.", "While one sign of carrier conducts, the coefficient depends on how the relaxation time changes with energy, and not on its length. The second set of values has scattering in proportion to the density of states, which in doped crystals missed measurements by more, nearly always falling short, and sometimes had the wrong sign.", "Doping only moves the Fermi level in the static crystal's bands, which is crude at 10²¹ per cm³. Phonon drag and polarons are left out, and whether the crystal can be so doped or so heated isn't calculated.", "The remaining notes are on the crystal's structure and ground state.", "r²SCAN puts Cu's and Ag's filled d levels too high, so such a compound's gap is typically 0.6 to 1.1 eV too narrow, and can close."], "caution": "Some of these results are doubtful; see the notes after them.", "values": {"net_doping_per_cm3": [1e+18, 1e+19, 1e+20, 1e+21], "seebeck_coefficient_microvolt_per_K": {"300 K": [500, 308, 152, 60], "600 K": [635, 438, 253, 111], "900 K": [705, 512, 319, 151]}, "seebeck_coefficient_with_scattering_by_density_of_states_microvolt_per_K": {"300 K": [414, 222, 73, 17], "600 K": [531, 335, 155, 42], "900 K": [594, 408, 218, 70]}, "seebeck_coefficient_by_axis_microvolt_per_K": {"a": {"300 K": [517, 325, 166, 67], "600 K": [652, 455, 267, 120], "900 K": [716, 524, 330, 157]}, "b": {"300 K": [519, 326, 165, 72], "600 K": [655, 458, 271, 118], "900 K": [718, 523, 328, 150]}, "c": {"300 K": [475, 282, 126, 27], "600 K": [596, 399, 215, 82], "900 K": [672, 478, 287, 140]}}, "conductivity_over_relaxation_time_1e18_per_ohm_m_s": {"300 K": [0.028, 0.28, 2.5, 19], "600 K": [0.023, 0.23, 2.2, 18], "900 K": [0.02, 0.2, 1.9, 16]}, "conductivity_over_relaxation_time_by_axis_1e18_per_ohm_m_s": {"a": {"300 K": [0.03, 0.29, 2.9, 26], "600 K": [0.028, 0.28, 2.8, 25], "900 K": [0.026, 0.25, 2.5, 23]}, "b": {"300 K": [0.021, 0.2, 2.0, 20], "600 K": [0.02, 0.2, 2.0, 19], "900 K": [0.018, 0.18, 1.8, 16]}, "c": {"300 K": [0.034, 0.33, 2.6, 12], "600 K": [0.022, 0.21, 1.9, 11], "900 K": [0.015, 0.15, 1.4, 10]}}, "undoped_seebeck_coefficient_microvolt_per_K": {"600 K": -337, "900 K": -281}, "undoped_seebeck_coefficient_with_scattering_by_density_of_states_microvolt_per_K": {"600 K": -738, "900 K": -600}, "undoped_seebeck_coefficient_by_axis_microvolt_per_K": {"a": {"600 K": -537, "900 K": -400}, "b": {"600 K": -198, "900 K": -149}, "c": {"600 K": null, "900 K": null}}, "undoped_conductivity_over_relaxation_time_1e18_per_ohm_m_s": {"600 K": 1.5e-05, "900 K": 0.002}, "undoped_conductivity_over_relaxation_time_by_axis_1e18_per_ohm_m_s": {"a": {"600 K": 2.3e-05, "900 K": 0.0032}, "b": {"600 K": 1.1e-05, "900 K": 0.0015}, "c": {"600 K": 1.1e-05, "900 K": 0.0012}}, "undoped_carriers_of_each_sign_per_cm3": {"600 K": 230000000000000.0, "900 K": 3.3e+16}, "fermi_level_below_the_valence_band_top_eV": {"300 K": [-0.08, -0.02, 0.06, 0.22], "600 K": [-0.23, -0.11, 0.02, 0.2], "900 K": [-0.42, -0.24, -0.06, 0.17]}, "conductivity_mass_in_electron_masses": {"300 K": [1.0, 1.0, 1.1, 1.5], "600 K": [1.2, 1.2, 1.3, 1.5], "900 K": [1.4, 1.4, 1.5, 1.7]}, "seebeck_mass_in_electron_masses": {"300 K": [1.1, 1.1, 1.3, 2.0], "600 K": [1.5, 1.5, 1.6, 2.1], "900 K": [1.8, 1.8, 1.8, 2.1]}, "highest_power_factor_over_relaxation_time_1e10_W_per_m_K2_s": {"300 K": 7.0, "600 K": 23, "900 K": 38}, "doping_at_that_power_factor_per_cm3": {"300 K": 8e+20, "600 K": 9e+20, "900 K": 1e+21}, "seebeck_coefficient_at_that_power_factor_microvolt_per_K": {"300 K": 65, "600 K": 115, "900 K": 151}, "with_a_coefficient_of_at_least_100_microvolt_per_K": {"highest_power_factor_over_relaxation_time_1e10_W_per_m_K2_s": {"300 K": 6.8}, "doping_at_that_power_factor_per_cm3": {"300 K": 3e+20}, "seebeck_coefficient_at_that_power_factor_microvolt_per_K": {"300 K": 100}}, "gap_of_these_bands_eV": 1.3}, "structure": {"cell": {"a": 3.955, "b": 12.994, "c": 10.314}, "sites": [["Ca", "4c", 0, 0.2578, 0.25], ["Y", "4a", 0, 0, 0], ["Cu", "4c", 0, 0.5211, 0.25], ["Se", "8f", 0, 0.3546, 0.5721], ["S", "4c", 0, 0.92, 0.25]], "relaxed_in": "r²SCAN", "starting_structure": "a calculated one from the Open Quantum Materials Database"}, "ground_state": {"method": "r²SCAN", "program": "dft", "energy_above_hull_meV_per_atom": 1, "magnetic_order": "none"}, "notes_on_the_results": {"notes": ["The bands have a gap of 1.30 eV, against a gap of 1.33 eV without spin–orbit coupling.", "Within 0.3 eV of their top, the valence bands have maxima at Γ (one valley), at Γ (one valley, 0.07 eV lower), at Γ (one valley, 0.19 eV lower) and at the zone-boundary point k = (0, 0, 0.5) (one valley, 0.28 eV lower). Here k is in the reciprocal axes of the conventional cell. Valleys with a barrier of under 15 meV between them count as one. Where two bands cross, the interpolation can make the crossing look like a valley.", "The sums count the calculated bands' states within 1.2 eV of the band edges, with BoltzTraP2's limit on the Fermi function's argument (fd._FD_XMAX) set to 60. For the second set, our script finds the mean squared velocity at each energy in bins of 0.005 meV, on up to eight randomly shifted k-meshes.", "BoltzTraP2 interpolated the bands from 229 k-points that symmetry leaves distinct, and misses further points near the edges by about 1 meV. The crystal's lattice planes lie up to 10.3 Å apart, so each k-point near a band edge was put on a line of 12 across the zone, at right angles to those planes. As a check, the sums were repeated with lines of half as many, and with a Fourier series that is smoother from one line to the next, each time with other random shifts. That changes the given tables of Seebeck coefficients and conductivities by 4% or less, with a coefficient's size taken as at least 86 μV/K and at most 500. Any that it changes by over 5%, or doesn't give, is null, as is an axis's coefficient wherever its conductivity is. So is any mass or power factor that rests on one, or itself changes by over 10%, or whose best doping isn't settled.", "At 900 K and light doping, the undoped crystal's own electrons and holes shrink the second set's values. Those values then hang on the gap.", "The undoped values hang on the gap, and the coefficient above all on the assumption that electrons and holes have the same relaxation time. At 600 and 900 K they hold only for a perfect crystal, since a real one's defects can outnumber so few carriers. At 300 K so few carriers cross the gap that they aren't given.", "The highest power factor is sought among the dopings of 10¹⁷ to 10²¹ per cm³ that give the coefficient the carriers' own sign, and leave the Fermi level within 0.5 eV of the gap. At 900 K it is still rising at one of those limits. At 300 K its coefficient is under 100 μV/K in size, so the carriers' own conduction of heat would leave a poor thermoelectric."]}, "run_times": {"this_property": ["r²SCAN+SOC single point with band energies, 3 runs (12 atoms, 48 k-points): from 15 s (bands at 40 k-points) to 51 s (bands at 73 k-points) on 16 vCPUs, summing to 83 s.", "r²SCAN+SOC single point with band energies (12 atoms, 48 k-points, bands at 155 k-points): 3.9 min on 16 vCPUs (Intel Xeon).", "BoltzTraP2, band interpolation and Boltzmann transport, 3 runs (12 atoms, 9 bands): from 12 s (139 irreducible k-points) to 13 s (229 irreducible k-points) on 4 vCPUs (Intel Xeon), summing to 37 s.", "BoltzTraP2, band interpolation and search for valleys (12 atoms, 9 bands, 80 irreducible k-points): 3 s on 4 vCPUs (AMD EPYC).", "Together these used 87 vCPU-minutes."]}}